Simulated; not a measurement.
{"formula": "In5Ga6Sn", "space_group": "C2/m", "property": "orbital make-up of the electronic states", "method": {"name": "r²SCAN, with Löwdin's projections of the states", "program": "our DFT code", "known_error": "In our tests on 61 crystals, our DFT code and VASP agreed within 0.05 eV on a centre and 1 point on a share nine times in ten, but another choice of orbitals often changes a share by 10 to 60% of itself, and typically moves a centre by 0.1 eV, or by 0.3 for an early metal's d and 0.7 for a metal's p."}, "notes": ["Our DFT code projects the states on free atoms' orbitals, made orthogonal by Löwdin's method, and our own script averages over energy, so counts and shares are approximate.", "A shell's centre is the mean energy of the middle 80% of its filled states, over all its element's atoms, and its marks are the means around their 10% and 90% points. Its count includes its share of the bonds, so a formally empty shell has one too.", "Energies are from the Fermi level, and states are counted down to −17 eV. A shell may have gaps between its marks, so its centre is a mean and needn't be a level. Weight in a distant band can pull a mark far out, and the centre too.", "Densities of states are of both spins, and are converged to about 5%, except beside narrow peaks and in dips. Those at the Fermi level are averaged over about 0.1 eV, so beside a steep edge they take in its tail.", "The rest of the states lies in shells that aren't named, such as most elements' outer s, or in no orbital, as between the atoms.", "These states are calculated without spin–orbit coupling, which would split In 5p and Sn 5p.", "The remaining notes are on the crystal's structure and ground state.", "r²SCAN puts grey tin, the reference for Sn, about 0.1 eV per atom too far below white tin, the metal (against the real difference in Mehl et al., arXiv:2010.07168). So a metal's formation energy can be about 0.1 eV too high for each Sn atom, as our fit to measured intermetallics also finds, with a wide scatter. That changes its energy above the hull only where elemental Sn is a competing phase."], "values": {"filled_shells": {"In 5s": {"electrons_per_atom": 1.2, "centre_eV": -4.64, "lower_mark_eV": -9.0, "upper_mark_eV": -1.0}, "In 5p": {"electrons_per_atom": 1.7, "centre_eV": -4.18, "lower_mark_eV": -8.8, "upper_mark_eV": -0.7}, "Ga 4s": {"electrons_per_atom": 1.4, "centre_eV": -5.05, "lower_mark_eV": -9.1, "upper_mark_eV": -1.2}, "Ga 4p": {"electrons_per_atom": 1.8, "centre_eV": -3.71, "lower_mark_eV": -8.6, "upper_mark_eV": -0.6}, "Sn 5s": {"electrons_per_atom": 1.5, "centre_eV": -6.49, "lower_mark_eV": -10.1, "upper_mark_eV": -1.7}, "Sn 5p": {"electrons_per_atom": 2.2, "centre_eV": -3.54, "lower_mark_eV": -8.0, "upper_mark_eV": -0.6}}, "states_at_the_fermi_level_per_eV_per_atom": 0.39, "mean_states_per_eV_per_atom_in_ranges_from_the_fermi_level": {"−1.5 to 0 eV": 0.42, "−0.3 to 0 eV": 0.38, "0 to 0.3 eV": 0.4, "0 to 1.5 eV": 0.43}, "shares_at_the_fermi_level_percent": {"Ga 4p": 37, "In 5p": 25, "Ga 4s": 14, "In 5s": 13, "Sn 5p": 7, "Sn 5s": 2, "the rest": 3}, "states_at_the_fermi_level_per_eV_per_atom_of_its_element": {"In 5s": 0.12, "In 5p": 0.23, "Ga 4s": 0.11, "Ga 4p": 0.29, "Sn 5s": 0.087, "Sn 5p": 0.34}}, "structure": {"cell": {"a": 9.584, "b": 12.911, "c": 4.983, "beta": 119.57}, "sites": [["In", "2a", 0, 0, 0], ["In", "4g", 0, 0.3335, 0], ["In", "4h", 0, 0.1675, 0.5], ["Ga", "4i", 0.2489, 0, 0.7483], ["Ga", "8j", 0.2492, 0.166, 0.2549], ["Sn", "2d", 0, 0.5, 0.5]], "relaxed_in": "r²SCAN", "starting_structure": "a calculated one from the Alexandria database"}, "ground_state": {"method": "r²SCAN", "program": "our DFT code", "energy_above_hull_meV_per_atom": 122, "magnetic_order": "none"}, "notes_on_the_results": {"notes": ["Within 1.5 eV of the Fermi level the density of states, per eV and atom and averaged over about 0.1 eV, is highest (0.45) at −0.90 eV. Within 1.5 eV of the Fermi level it is lowest (0.38) at −0.15 eV."]}, "run_times": {"this_property": ["Our DFT code, r²SCAN single point with density of states (12 atoms, 200 k-points, 1,500-point k-mesh for the density of states): 57 s on 16 vCPUs (AMD EPYC)."]}}